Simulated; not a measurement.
{"material": "amorphous Zr₄₂Ta₃₄La₂₄ oxide", "family": "amorphous high-κ oxides", "design": {"base": "Zr", "second": "La", "second_percent": 24, "third": "Ta", "third_percent": 34, "fourth": null, "fourth_percent": 0, "nitrogen": 0}, "nominal_atomic_percent": {"La": 7.87, "O": 67.21, "Ta": 11.15, "Zr": 13.77}, "method": "One cell of this glass, which learned potentials quenched from the melt and DFT then relaxed. One cell's values scatter about the glass's. Springs kept the hot anions from pairing. So fast a quench leaves more disorder than a real glass has, and the composition may really crystallise or unmix. VASP then calculated the cells in r²SCAN+rVV10 at one k-point, without spin. A cell counts as relaxed if no force is over 0.15 eV/Å. A learned potential proposes how the ions follow a strain or a field, and directions in which it slides are pinned. That can leave one cell's modulus a fifth too high. The moduli are Voigt's averages, an upper bound. Neighbours are counted within 1.32 times the cation's usual distance to its three nearest anions, and their means are over the cations. The mean bond length averages each kind of bond's median. The formation energy is from the elements' crystals and molecules, whose runs had their own cutoff and k-meshes, with no correction. The electrons' responses are plain r²SCAN's. The spectrum is of independent electrons on a finer mesh, with the empty bands raised by HSE06's shift. Tauc's line is fitted where α is 30,000 to 200,000 per cm, and no gap is given where it ends well below the cells' lowest transitions. The index is at 633 nm, from ε∞ in a finite field, with that spectrum's dispersion.", "check_against_measurements": {"summary": "Against measurements on dense films and bulk glasses of oxides and oxynitrides, this method's mean error, and its root-mean-square error in a change, were: density 1% low and 5% (45 cases); Young's modulus 18% low and 21% (29 cases); index 1% high and 3% (34 cases); dielectric constant κ 3% low and 37% (76 cases); Tauc gap 13% low and 23% (31 cases, and 1 with no value). Over amorphous materials of all sorts, they were 1% high and 2% for 50 bond lengths, and 1% high and 13% for 53 coordination numbers. No formation energy or thermal conductivity was compared.", "properties": {"density": {"bar": "met", "least_change_taken_as_resolved": "12%"}, "Young's modulus": {"bar": "missed, with an error in a change of 21% (23% among films), against a bar of 11% and 64% for predicting no change", "least_change_taken_as_resolved": "26%"}, "refractive index": {"bar": "missed, with an error in a change of 4.1% among films, against a bar of 3.5% and 19% for predicting no change", "least_change_taken_as_resolved": "7%"}, "dielectric constant κ": {"bar": "missed, with an error in a change of 37% (45% among films), against a bar of 15% and 90% for predicting no change", "least_change_taken_as_resolved": "57%"}, "Tauc gap": {"bar": "missed, with an error in a change of 23%, against a bar of 9% and 39% for predicting no change", "least_change_taken_as_resolved": "26%"}, "mean bond length": {"bar": "missed, with an error in a change of 2.7% among films, against a bar of 2% and 22% for predicting no change", "least_change_taken_as_resolved": "4%"}, "mean coordination number": {"bar": "missed, with an error in a change of 13% (15% among films), against a bar of 10% and 69% for predicting no change", "least_change_taken_as_resolved": "17%"}}}, "known_limit": "In the comparison with measurements, five of nine films with much La or Zr had a calculated κ of 1.6 to 1.8 times the measured one, though two of LaLuO₃ had a third too little. So a rise in κ that comes from adding either may not be real.", "atoms_in_the_cell": {"La": 8, "O": 70, "Ta": 12, "Zr": 14}, "density_g_per_cm3": 6.668, "youngs_modulus_gpa": 96.891, "mean_coordination": 6.471, "mean_bond_length_angstrom": 2.194, "formation_energy_ev_per_atom": -3.485, "static_dielectric_constant": 22.555, "refractive_index": 2.13, "tauc_gap_ev": 5.1, "bulk_modulus_gpa": 80.464, "shear_modulus_gpa": 37.286, "electronic_dielectric_constant": 4.376, "hse06_gap_between_levels_at_gamma_ev": 4.938, "failures": [], "structure_from_the_learned_potential": {"cubic_cell_side_angstrom": 11.353, "positions_angstrom": {"La": [[4.679, 6.809, 2.073], [5.389, 1.226, 6.332], [1.689, 2.959, 0.928], [0.541, 7.746, 1.518], [7.877, 6.011, 0.109], [3.435, 10.699, 2.443], [0.731, 3.921, 8.885], [8.671, 8.128, 3.506]], "O": [[4.875, 10.065, 6.879], [0.094, 0.353, 1.818], [1.776, 2.079, 10.061], [5.585, 5.439, 0.276], [5.041, 11.138, 4.323], [1.167, 1.401, 4.333], [10.131, 7.252, 7.534], [1.428, 8.768, 8.649], [2.43, 7.034, 2.722], [7.831, 5.77, 6.828], [6.508, 7.337, 4.865], [11.184, 3.764, 10.985], [3.904, 6.117, 8.341], [1.639, 9.479, 3.35], [5.567, 4.978, 3.652], [1.887, 4.138, 5.338], [4.787, 9.116, 1.3], [1.094, 11.307, 8.523], [2.178, 9.303, 0.369], [6.146, 0.097, 1.848], [4.159, 8.626, 4.015], [0.819, 7.225, 10.539], [9.135, 9.255, 5.604], [10.893, 3.007, 2.42], [4.343, 1.942, 11.155], [3.649, 6.958, 10.952], [3.153, 6.383, 5.114], [6.577, 6.139, 9.158], [7.017, 9.677, 3.572], [9.693, 2.276, 4.98], [7.14, 0.034, 8.077], [2.929, 3.271, 7.593], [8.43, 4.325, 9.643], [8.867, 4.097, 1.2], [6.6, 8.696, 10.2], [10.003, 0.903, 10.994], [5.826, 11.017, 10.778], [3.045, 4.319, 10.419], [7.464, 2.02, 10.765], [0.485, 5.295, 2.017], [8.244, 10.296, 0.708], [7.163, 8.899, 7.457], [5.292, 3.724, 9.11], [7.053, 7.797, 1.495], [6.015, 2.811, 1.716], [7.338, 11.243, 5.531], [9.136, 7.337, 9.937], [10.259, 4.354, 7.131], [10.87, 9.786, 10.78], [5.557, 4.677, 6.382], [0.471, 2.31, 6.885], [10.259, 9.268, 2.187], [8.347, 5.351, 3.95], [2.303, 9.184, 6.151], [0.643, 7.172, 4.729], [3.813, 9.361, 9.251], [3.903, 2.612, 5.073], [10.894, 4.978, 4.384], [3.077, 4.318, 2.577], [9.664, 6.551, 1.921], [9.778, 0.516, 7.085], [4.318, 0.549, 8.591], [3.391, 1.648, 2.314], [9.671, 9.814, 8.478], [7.84, 2.772, 7.094], [10.145, 2.277, 8.87], [1.351, 5.747, 7.365], [6.414, 1.989, 4.158], [2.885, 0.631, 6.432], [8.873, 0.482, 2.917]], "Ta": [[6.504, 9.468, 0.572], [2.28, 8.236, 4.572], [8.501, 10.398, 6.906], [2.025, 2.191, 5.796], [9.737, 2.53, 6.81], [9.997, 4.818, 2.653], [2.522, 8.312, 10.246], [6.755, 5.516, 5.007], [6.033, 1.494, 0.411], [4.517, 5.395, 10.03], [10.092, 10.681, 0.903], [7.079, 0.333, 3.566]], "Zr": [[10.654, 0.25, 9.085], [7.02, 4.291, 8.172], [3.587, 2.266, 9.346], [5.626, 9.366, 5.126], [1.694, 5.325, 3.7], [2.718, 10.379, 7.727], [5.793, 10.179, 8.877], [10.721, 1.384, 3.436], [11.128, 5.984, 6.274], [8.005, 7.266, 8.234], [3.407, 5.125, 6.669], [9.367, 2.925, 10.815], [10.871, 8.218, 9.242], [4.596, 3.002, 3.18]]}}, "structure_relaxed_by_dft": {"cubic_cell_side_angstrom": 11.225, "positions_angstrom": {"La": [[4.58, 6.689, 2.103], [5.469, 1.239, 6.294], [1.603, 2.921, 0.983], [0.491, 7.548, 1.265], [7.784, 5.825, 0.24], [3.317, 10.623, 2.172], [0.602, 4.263, 8.955], [8.665, 8.042, 3.489]], "O": [[4.968, 9.871, 6.721], [0.219, 0.424, 1.729], [1.197, 2.096, 9.892], [5.496, 5.206, 0.39], [5.039, 11.115, 4.162], [1.137, 1.303, 4.486], [9.845, 7.31, 7.475], [1.489, 8.734, 8.486], [2.309, 7.002, 2.662], [7.655, 5.714, 6.886], [6.456, 7.32, 4.836], [10.819, 3.905, 10.949], [3.53, 6.077, 8.533], [1.564, 9.504, 3.163], [5.529, 4.917, 3.694], [1.899, 4.087, 5.343], [4.774, 8.999, 1.25], [1.743, 0.15, 8.646], [2.267, 8.981, 0.127], [6.113, 0.169, 1.721], [4.05, 8.591, 3.856], [0.874, 6.892, 10.126], [9.206, 9.261, 5.475], [10.85, 2.915, 2.461], [3.889, 1.498, 10.983], [3.523, 6.622, 11.07], [3.036, 6.401, 5.079], [6.239, 5.968, 9.156], [6.972, 9.592, 3.354], [9.606, 2.454, 4.81], [7.193, 0.087, 7.928], [2.821, 3.274, 7.622], [8.232, 4.301, 9.598], [8.649, 3.876, 1.365], [6.681, 8.489, 10.075], [10.018, 0.813, 10.68], [5.811, 10.789, 10.614], [2.885, 4.013, 10.392], [7.252, 1.975, 10.546], [0.477, 5.162, 2.004], [8.233, 10.173, 0.658], [7.348, 8.839, 7.486], [5.132, 3.478, 9.112], [6.995, 7.626, 1.513], [5.685, 2.771, 1.507], [7.358, 11.125, 5.386], [9.127, 7.209, 9.925], [10.15, 4.415, 7.015], [10.861, 9.388, 10.849], [5.355, 4.749, 6.443], [0.488, 2.191, 7.064], [10.229, 9.159, 2.189], [8.294, 5.318, 4.053], [2.216, 9.221, 5.959], [0.492, 7.223, 4.592], [4.003, 8.964, 9.009], [3.908, 2.612, 5.097], [10.815, 4.924, 4.386], [3.064, 4.352, 2.595], [9.539, 6.386, 1.913], [9.764, 0.681, 6.863], [4.446, 0.428, 8.483], [3.208, 1.683, 2.379], [9.966, 10.015, 8.361], [7.661, 2.816, 6.892], [9.884, 2.468, 8.745], [1.219, 5.891, 7.188], [6.418, 2.086, 4.013], [3.007, 0.664, 6.43], [8.846, 0.484, 2.802]], "Ta": [[6.518, 9.302, 0.596], [2.153, 8.254, 4.389], [8.604, 10.34, 6.862], [2.055, 2.179, 5.862], [9.561, 2.642, 6.656], [9.866, 4.658, 2.693], [2.636, 7.917, 9.925], [6.675, 5.497, 5.076], [5.755, 1.432, 0.241], [4.401, 5.123, 10.063], [10.077, 10.546, 0.862], [7.043, 0.402, 3.469]], "Zr": [[11.02, 0.74, 8.786], [6.802, 4.182, 8.186], [3.109, 1.862, 9.163], [5.571, 9.309, 4.886], [1.643, 5.301, 3.707], [2.923, 10.127, 7.592], [5.885, 10.018, 8.735], [10.662, 1.266, 3.452], [10.834, 6.119, 6.156], [7.815, 7.15, 8.401], [3.257, 5.17, 6.678], [9.179, 2.788, 10.702], [10.789, 8.229, 9.086], [4.527, 2.99, 3.187]]}}, "run_times": ["melt and quench on the learned potential PET-MAD-S 1.6 (with VASP's single points, to correct its pressure), 6 runs (97 to 104 atoms): 7,398 to 8,579 s each on 4 vCPUs (AMD EPYC).", "r²SCAN+rVV10 relaxation in VASP, 6 runs (97 to 104 atoms): 516 to 4,417 s each on 16 vCPUs (AMD EPYC, Intel Xeon).", "r²SCAN response to a field in VASP, 4 runs (97 to 104 atoms): 2,775 to 4,566 s each on 16 vCPUs (AMD EPYC).", "r²SCAN+rVV10 force constants in VASP, 4 runs (97 to 104 atoms): 819 to 2,393 s each on 16 vCPUs (AMD EPYC).", "r²SCAN+rVV10 elastic constants in VASP, 6 runs (97 to 104 atoms): 1,189 to 4,256 s each on 16 vCPUs (AMD EPYC, Intel Xeon).", "HSE06 levels in VASP, 4 runs (97 to 104 atoms): 503 to 779 s each on 16 vCPUs (AMD EPYC).", "r²SCAN optical spectrum in VASP, 4 runs (97 to 104 atoms): 961 to 1,886 s each on 16 vCPUs (AMD EPYC)."]}